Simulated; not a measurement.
{"series": "Rh(MeCp)(chd)* + O* → Rh(chd)* + cyclo[C(CH3)(O)CHCHCHCH]* (MeCp is methylcyclopentadienyl, C6H7) (chd is 1,3-cyclohexadiene, C6H8), on the clean faces of conductors", "what_changes": "the face", "about": "These values are gathered from the members' own records, and the series may have further members that aren't given here. A pair of members is compared in the methods that have both. The methods disagree on it if two put it in opposite orders, each by more than any stated margin, and it's otherwise too close to tell if one is within that margin. Signs are counted likewise. A percentage is null where the mean size is within the margin. Agreement between methods doesn't show that they're right.", "quantities": [{"quantity": "the reaction's energy, in eV", "methods_and_checks": ["Plane-wave PAW DFT. rev-vdW-DF2 made the structures and vibrations, from starts that learned potentials proposed, and r²SCAN+rVV10, optB88-vdW and RPBE are single points on those structures. optB88-vdW is close kin to rev-vdW-DF2, so their agreement shows little, and RPBE has no dispersion, so it binds large fragments too weakly. A star marks what is adsorbed. Each fragment is alone in its cell on a clean face, where a film that grows is crowded and rough. Energies are electronic, with no zero-point energy unless they say so. Against 9 binding energies of H, O and small molecules on Ru, Rh and Ir, derived from measurements, the mean absolute error was 0.33 eV (29% of the mean size) in rev-vdW-DF2, 0.49 (43%) in r²SCAN+rVV10, 0.33 (29%) in optB88-vdW and 0.29 (25%) in RPBE. In rev-vdW-DF2, all of them were too strong. RPBE's error is mostly that of NH₃ and two alkanes, which it binds too weakly or not at all. In rev-vdW-DF2, 7 differences between them of over 0.2 eV (0.61 on average) were 25% off, and 100% had the right sign. So rev-vdW-DF2 missed our pass mark (0.2 eV and 25%, with differences under 50% off and 85% right in sign). Trends between faces are barely tested. No measured case had a halogen, a precursor or a large ligand, or was on Mo or a compound. In all 26 whole reactions that were checked against tabulated enthalpies (of metal halides, carbonyls and RuO₄), all four methods put the way from the gaseous precursor to the film too far uphill, by a mean 1.6 to 1.9 eV a molecule (47% to 57% of the mean size). Their spread doesn't show this error, and how it's shared among the steps is unknown."], "members": [{"member": "Rh(100)", "note": "Rh(MeCp)(chd)* is taken as it lands from the gas, with no full bond from its Rh to the slab. A form with one may be much lower, and may be the one in which it lands on another face. ", "rev-vdW-DF2": -2.21, "r²SCAN+rVV10": -2.41, "optB88-vdW": -2.21, "RPBE": -1.35}, {"member": "Rh(111)", "note": "Rh(MeCp)(chd)* is taken as it lands from the gas, with no full bond from its Rh to the slab. A form with one may be much lower, and may be the one in which it lands on another face.", "rev-vdW-DF2": -1.17, "r²SCAN+rVV10": -1.21, "optB88-vdW": -1.19, "RPBE": -0.84}, {"member": "Rh(211)", "note": "Rh(MeCp)(chd)* has a ring that lies on the slab, and holds its Rh by only one carbon, so it's well on the way to splitting.", "rev-vdW-DF2": -0.93, "r²SCAN+rVV10": -0.91, "optB88-vdW": -0.96}]}, {"quantity": "the barrier, as the rise from the reactants to the highest of them, the top and the products, in eV", "methods_and_checks": ["Plane-wave PAW DFT. rev-vdW-DF2 made the structures and vibrations, from starts that learned potentials proposed, and r²SCAN+rVV10, optB88-vdW and RPBE are single points on those structures. optB88-vdW is close kin to rev-vdW-DF2, so their agreement shows little, and RPBE has no dispersion, so it binds large fragments too weakly. A star marks what is adsorbed. Each fragment is alone in its cell on a clean face, where a film that grows is crowded and rough. Energies are electronic, with no zero-point energy unless they say so. Against 15 barriers of small molecules on Ru, Rh, Ir and NiAl, derived from measurements (three are those of functionals that match molecular beams, one of them RPBE), the mean absolute error was 0.41 eV (46% of the mean size) in rev-vdW-DF2, 0.50 (55%) in r²SCAN+rVV10, 0.35 (39%) in optB88-vdW and 0.16 (18%) in RPBE. On average rev-vdW-DF2 put the 7 from the gas 0.56 eV (77%) too low, the 5 splittings on the surface 0.29 eV (31%) too low and the 3 recombinations 0.28 eV (22%) too high. In rev-vdW-DF2, 29 differences between them of over 0.2 eV (0.87 on average) were 58% off, and 86% had the right sign. So rev-vdW-DF2 missed our pass mark (0.2 eV and 25%, with differences under 50% off and 85% right in sign). RPBE met it. Trends between faces are barely tested. No measured case had a halogen, a precursor or a large ligand, or was on Mo or a silicide. In all 26 whole reactions that were checked against tabulated enthalpies (of metal halides, carbonyls and RuO₄), all four methods put the way from the gaseous precursor to the film too far uphill, by a mean 1.6 to 1.9 eV a molecule (47% to 57% of the mean size). Their spread doesn't show this error, and how it's shared among the steps is unknown."], "members": [{"member": "Rh(100)", "note": "On the lowest proposed path DFT couldn't converge this step's saddle, so the barrier is only an estimate, which may be too high or too low. Rh(MeCp)(chd)* is taken as it lands from the gas, with no full bond from its Rh to the slab. A form with one may be much lower, and may be the one in which it lands on another face. ", "rev-vdW-DF2": 0.39, "r²SCAN+rVV10": 0.45, "optB88-vdW": 0.37, "RPBE": 0.48}, {"member": "Rh(111)", "note": "On the lowest proposed path DFT couldn't converge this step's saddle, so the barrier is only an estimate, which may be too high or too low. Rh(MeCp)(chd)* is taken as it lands from the gas, with no full bond from its Rh to the slab. A form with one may be much lower, and may be the one in which it lands on another face. ", "rev-vdW-DF2": 0.26, "r²SCAN+rVV10": 0.28, "optB88-vdW": 0.23, "RPBE": 0.47}, {"member": "Rh(211)", "note": "On the lowest proposed path DFT couldn't converge this step's saddle, so the barrier is only an estimate, which may be too high or too low. Rh(MeCp)(chd)* has a ring that lies on the slab, and holds its Rh by only one carbon, so it's well on the way to splitting. ", "r²SCAN+rVV10": 1.49, "optB88-vdW": 1.33, "RPBE": 1.02}]}]}